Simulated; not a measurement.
{"film": "amorphous InGaZnO₄ of low density (5.53 g/cm³)", "defect": "an oxygen vacancy", "method": "Plane-wave PAW DFT in VASP 6.6.1, with the potentials In_d, Ga_d_GW, Zn, O and H, at 450 eV, in a periodic amorphous cell of about 72 metal atoms, made self-consistent at the one k-point (¼, ¼, ¼). Each run begins with a rough one in PBEsol, which in a charged cell gives a BRMIX warning, as it starts from neutral atoms. Every run is a single point at a structure that r²SCAN relaxed in our DFT code, in a cell that a learned potential had quenched. A defect's structure is a minimum from a search about one site. It needn't be the lowest there, nor its charge the stable one. The cell has one defect for about 100 O, and a uniform background cancels any charge. Its O are matched to the perfect film's by the least movement, which also names any vacant site, and a distance from the defect is from the nearest of that site and its H. r²SCAN and LAK are meta-GGAs, and HSE06 is a screened hybrid. A shift is a core electron's binding energy, as XPS sees it, less its element's mean in the perfect cell. An initial-state shift has no hole, and is that of the depth of r²SCAN's 1s level, for the metals too. A shift with the hole comes from the cost in total energy of taking an electron from one atom's O 1s, In 3d, Ga 2p or Zn 2p shell and out of the cell, while the valence electrons relax, without spin, and the atoms and the other core electrons are held. That cost less the 1s level's depth is set against its mean over eight O, or two atoms of that metal, drawn at random from the perfect cell, and the difference is added to the initial-state shift. A defect's cell is aligned with the perfect one on the levels of the half of the atoms that lie furthest from the defect. The atoms described are any hydroxyl's O, the nearest metal to any H on metal and, where electrons are trapped, the nearby metal or pair of metals whose spheres gain most s electrons in r²SCAN. Beside an H, those must also match the metals that hold the electrons in our DFT code. If that leaves no O or no metal, the most changed one is added, which is that within 4 Å whose 1s level the defect moves most, up or down. In, Ga and Zn count as bonded to O within 2.65, 2.35 and 2.5 Å, and to H within 2.45, 2.2 and 2.25, and H to O within 1.3.", "film's_making": "The film is modelled by 8 cubic, periodic and stoichiometric cells of 168 atoms, with no surface and no hydrogen of their own. A learned potential cooled each from a melt, at 10 K/ps from 1,900 to 700 K, in a swollen box that it then released, which left it less dense, with wider voids. r²SCAN relaxed the cells to zero pressure, though a cube keeps a shear stress of about 1 GPa, and aged them: it put a vacancy (neutral, and +2) or a proton at each O, or a hydride beside each metal atom, relaxed, undid that and relaxed again, and kept any form that was over 0.04 eV lower with no O–O or metal–metal bond. A wider search can still find lower ones. A sputtered or ALD film isn't made so, and its structure may differ.", "known_errors": "An initial-state shift can have the wrong sign beside a defect: in our first 450 or so defects, r²SCAN's hole added 0.4 to 1.0 eV at a hydroxyl, and took 0.3 to 1.0 eV from a metal with trapped electrons, 0.2 ± 0.1 from a hydride's metal and 0.1 ± 0.2 from an O beside a vacancy. Beside a charged defect that was alone, with no free carriers, the shifts would be roughly 0.2 eV higher for each positive charge and lower for each negative one, which can be 100% of them, and that isn't added. The few drawn atoms leave the zero of the shifts with a hole unsure by about 0.04 eV, or 8% of a shift of 0.5 eV. In five defects' cells, a cutoff of 600 eV or four k-points moved r²SCAN's shifts by at most 0.01 eV, or 2% of their mean size. Between gases, such shifts were within about 5% of those of PySCF with all electrons, though each metal had only two or three gases. No larger cell was tried, and no second code has repeated a film.", "lab_check": "Against hydroxyls' measured O 1s shifts in eight crystalline hydroxides and oxyhydroxides, r²SCAN's were 14% (0.16 eV) off on average, mostly too small, which passes our bar of 25%. LAK's and HSE06's were 12% off. In amorphous InGaZnO₄, ZnGa₂O₄ and ZnAl₂O₄, seven separations of O 1s from a metal's line, less the same in that metal's own oxide, were 92% (0.23 eV) off in r²SCAN, which misses that bar, though the sources themselves scatter by 0.1 to 0.3 eV. The shifts of metal–metal bonds in GaSe and InSe had the right sign and were 33% too small, but are too few for a test. No shift at a vacancy or a hydride was checked.", "series": "XPS shifts: oxygen vacancies in amorphous InGaZnO₄ of low density (5.53 g/cm³)", "cell": {"name": "cell 7, site 120", "atoms_with_no_defect": "In24 Ga24 Zn24 O96", "side_Å": 13.14, "film's_density_g/cm³": 5.53}, "charge": "+2", "metals_about_the_vacant_site_in_the_perfect_film": "Ga2Zn", "atoms_within_4_Å_of_the_defect_or_described_below,_by_their_numbers_in_this_cell,_xyz_in_Å": "the vacant site: 0.00 0.00 0.00; O 91: 0.83 1.42 0.48; Ga 28: 1.77 0.11 -0.31; Zn 49: -0.83 1.06 1.50; Ga 25: -0.90 -0.97 -1.62; O 158: 1.05 -1.18 -1.55; O 90: -0.73 0.75 -2.31; O 126: -2.12 1.40 0.16; O 89: -2.13 -1.55 -0.33; O 165: 2.52 -0.80 1.09; Ga 43: -2.30 1.66 -1.66; O 81: -0.05 -3.30 -0.38; O 80: 2.92 0.64 -1.59; O 93: -0.88 0.25 3.29; Ga 26: 1.49 -3.10 -1.36; Ga 46: 2.08 -0.19 -3.12; In 5: 1.21 3.28 1.43; O 125: -0.57 2.77 2.55; O 142: -1.48 -2.17 -2.88", "atoms": [{"line": "O 1s of atom 158", "is": "the most changed O within 4 Å", "neighbours_(and_how_many_O_each_metal_has)": "Ga at 1.93 Å (4 O), Ga at 1.96 Å (4 O), Ga at 1.97 Å (4 O), Ga at 2.13 Å (5 O)", "from_the_defect_Å": 2.21, "in_the_perfect_film": "Ga at 1.89 Å (4 O), Ga at 1.92 Å (5 O), Ga at 2.05 Å (5 O), Ga at 2.07 Å (6 O)", "moved_from_there_Å": 0.37, "initial-state_shift_in_r²SCAN_eV": 1.44, "of_which_the_change_from_the_perfect_film_eV": 1.04, "shift_with_the_hole_eV": {"r²SCAN": 1.53, "LAK": 1.55, "HSE06": 1.58}}, {"line": "Ga 2p of atom 28", "is": "the most changed metal within 4 Å", "neighbours": "O at 1.80, 1.81, 1.83 and 1.93 Å; nearest metal Ga at 2.85 Å", "from_the_defect_Å": 1.8, "in_the_perfect_film": "O at 1.84, 1.85, 1.90, 1.92 and 2.05 Å; nearest metal Ga at 2.87 Å", "moved_from_there_Å": 0.12, "initial-state_shift_in_r²SCAN_eV": 0.21, "of_which_the_change_from_the_perfect_film_eV": 0.68, "shift_with_the_hole_eV": {"r²SCAN": 0.18, "LAK": 0.19, "HSE06": 0.22}}], "other_atoms_within_4_Å": {"columns": "the atom (and its neighbours), its distance from the defect in Å, its initial-state shift in r²SCAN, and the change in that from the perfect film, in eV", "rows": ["O 91 (InGaZn, was In2GaZn) 1.72 0.10 0.50", "Zn 49 (4 O) 2.01 -0.06 0.10", "Ga 25 (4 O, was 6 O) 2.09 0.60 0.56", "O 90 (Ga3, was InGa3) 2.54 0.24 0.10", "O 126 (InGaZn) 2.55 -0.18 -0.07", "O 89 (InGaZn) 2.66 0.07 0.61", "O 165 (InGaZn) 2.86 0.53 0.77", "Ga 43 (5 O, was 4 O) 3.28 0.22 -0.02", "O 81 (InGa2, was InGa3) 3.32 0.34 -0.06", "O 80 (Ga2Zn, was Ga3Zn) 3.39 -0.22 0.42", "O 93 (InGaZn2) 3.42 0.17 0.19", "Ga 26 (4 O) 3.69 0.39 0.21", "Ga 46 (5 O) 3.76 0.38 0.48", "In 5 (5 O) 3.78 -0.08 0.19", "O 125 (In2Zn2) 3.81 -0.37 -0.23", "O 142 (In2GaZn) 3.90 0.08 0.16"]}, "initial-state_shifts_in_r²SCAN_of_the_cell's_95_O": {"mean_change_from_the_perfect_film_of_the_11_within_4_Å_eV": 0.31, "greatest_eV": {"here": 1.44, "at_the_same_sites_in_the_perfect_film": 0.65}, "number_over_+0.8_eV": {"here": 1, "at_the_same_sites_in_the_perfect_film": 0}}, "rough_addition_to_the_shifts_beside_the_defect_if_it_were_alone,_with_no_background_or_free_carriers,_as_a_point_charge_in_the_film's_calculated_static_permittivity_eV": 0.46, "mean_seconds_for_one_hole_on_16_vCPUs,_with_the_last_two_starting_from_r²SCAN's_orbitals": {"the start in PBEsol": 314, "r²SCAN": 512, "LAK": 682, "HSE06": 3195}, "run_times": ["r²SCAN ground state, with core levels and field gradients, in VASP, 2 runs (167 to 168 atoms): 681 to 685 s each on 16 vCPUs (AMD EPYC, Intel Xeon).", "single points with a core hole in r²SCAN, then LAK, then HSE06, in VASP, 2 runs (167 atoms): 4,516 to 4,891 s each on 16 vCPUs (AMD EPYC).", "LAK ground state, with core levels and field gradients, in VASP (167 atoms): 899 s on 16 vCPUs (Intel Xeon).", "HSE06 ground state, with core levels and field gradients, in VASP (167 atoms): 3,528 s on 16 vCPUs (Intel Xeon)."]}